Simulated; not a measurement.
{"formula": "Ta2PtSe2S4", "space_group": "C2/m", "property": "band gap", "method": {"name": "HSE06, without phonons or spin–orbit coupling, but for the values that name the coupling", "program": "dft", "known_error": "In our tests HSE06 closed several narrow gaps, of up to 0.3 eV, and an optical one of 0.75 eV. A zero can also be false where the real crystal has a lower symmetry."}, "notes": ["The calculation keeps the crystal's symmetry, so it could miss a gap that needs orbitals or charges to order, or atoms to pair."], "values": {"band_gap_eV": 0.0, "band_gap_with_spin_orbit_eV": 0.0}, "structure": {"cell": {"a": 12.316, "b": 3.321, "c": 10.429, "beta": 119.15}, "sites": [["Pt", "2a", 0, 0, 0], ["Ta", "4i", 0.313, 0, 0.7017], ["Se", "4i", 0.2284, 0, 0.1338], ["S", "4i", 0.0171, 0, 0.233], ["S", "4i", 0.3389, 0, 0.4678]], "relaxed_in": "r²SCAN+rVV10", "starting_structure": "a calculated one from the Open Quantum Materials Database"}, "ground_state": {"method": "r²SCAN+rVV10", "program": "dft", "energy_above_hull_meV_per_atom": 34, "band_gap_eV": 0.0, "band_gap_with_spin_orbit_eV": 0.0, "magnetic_order": "none"}, "notes_on_the_results": {"notes": ["The bands touch, cross or nearly do, so any gap is under 0.05 eV.", "The band edges aren't followed once the gap has closed, so how far the bands overlap or have crossed is unknown.", "When HSE06 is made self-consistent with spin–orbit coupling, any gap is still under 0.05 eV."]}, "run_times": {"this_property": ["HSE06 single point with band energies (9 atoms, 108 k-points, bands at 9 k-points): 19 s on 16 vCPUs (AMD EPYC).", "HSE06 single point (9 atoms, 108 k-points): 30 s on 16 vCPUs (Intel Xeon).", "HSE06+SOC single point with band energies (9 atoms, 108 k-points, bands at 3 k-points): 2.5 min on 32 vCPUs (Intel Xeon).", "Together these used 95 vCPU-minutes."]}}